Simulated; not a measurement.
{"formula": "C26H32Cl2N4NiO2", "space_group": "P-1", "property": "band gap", "method": {"name": "HSE06, without phonons or spin–orbit coupling", "program": "dft", "known_error": "In our tests on 44 magnetic insulators of 3d metals, HSE06 missed the measured gap, mostly an edge of absorption, by 0.7 eV on average, and was usually too wide."}, "notes": ["The least direct gap is taken within one spin.", "Excitations within a partly filled d shell can absorb light far below this gap.", "Coordinates of k are in the reciprocal axes of the conventional cell.", "The remaining notes are on the crystal's structure and ground state.", "r²SCAN+rVV10 can choose the wrong magnetic order, or give one to a crystal that really has none."], "caution": "The crystal's structure or ground state is in some doubt; see the notes after the results.", "structure": {"cell": {"a": 5.504, "b": 9.194, "c": 12.331, "alpha": 104.55, "beta": 92.25, "gamma": 100.9}, "sites": [["N", "2i", 0.1247, 0.7999, 0.009], ["N", "2i", 0.1769, 0.2783, 0.3188], ["H", "2i", -0.0072, 0.2356, 0.3183], ["H", "2i", 0.0651, 0.7926, 0.085], ["H", "2i", 0.0377, 0.1036, 0.4569], ["H", "2i", 0.0601, 0.8317, 0.3408], ["H", "2i", 0.0918, 0.6105, 0.4603], ["H", "2i", 0.2049, 0.3869, 0.3099], ["H", "2i", 0.2336, 0.4073, 0.7133], ["H", "2i", 0.2461, 0.1713, 0.191], ["H", "2i", 0.3142, 0.827, 0.0187], ["H", "2i", 0.3043, 0.074, 0.6144], ["H", "2i", 0.3212, 0.3787, 0.0115], ["H", "2i", 0.332, 0.8628, 0.2719], ["H", "2i", 0.3801, 0.6627, 0.8493], ["H", "2i", 0.3536, 0.5827, 0.6176], ["H", "2i", 0.4276, 0.0682, 0.1298], ["H", "2i", 0.469, 0.6325, 0.1492], ["Ni", "1a", 0, 0, 0], ["C", "2i", 0.0385, 0.6572, 0.9273], ["C", "2i", 0.1097, 0.4556, 0.7722], ["C", "2i", 0.1286, 0.6296, 0.2282], ["C", "2i", 0.1929, 0.5985, 0.8484], ["C", "2i", 0.2016, 0.4256, 0.073], ["C", "2i", 0.2202, 0.7831, 0.3121], ["C", "2i", 0.2298, 0.1647, 0.4745], ["C", "2i", 0.2834, 0.5669, 0.1502], ["C", "2i", 0.2828, 0.6743, 0.4782], ["C", "2i", 0.3238, 0.2625, 0.4093], ["C", "2i", 0.3786, 0.1491, 0.5629], ["C", "2i", 0.3768, 0.7698, 0.411], ["C", "2i", 0.4288, 0.6587, 0.5672], ["O", "2i", 0.2935, 0.1198, 0.1158], ["Cl", "2i", 0.2661, 0.0358, 0.85]], "relaxed_in": "r²SCAN+rVV10", "starting_structure": "a measured one from the Crystallography Open Database"}, "values": {"band_gap_eV": 3.97, "gap_type": "between opposite spins", "valence_top_at": "zone-boundary point k = (0, 0.5, −0.5)", "conduction_bottom_at": "zone-boundary point k = (0.5, −0.5, 0)", "least_direct_gap_eV": 4.24, "least_direct_gap_at": "zone-boundary point k = (0.5, −0.5, 0)"}, "ground_state": {"method": "r²SCAN+rVV10", "program": "dft", "energy_above_hull_meV_per_atom": 122, "band_gap_eV": 2.41, "magnetic_order": "ferromagnetic", "kind_of_order_is_decided_in_this_method": false}, "notes_on_the_results": {"notes": ["The valence top is in the majority spin, and the conduction bottom in the other.", "The remaining notes are on the crystal's structure and ground state.", "Its volume ends 7% smaller than in the measured structure from which it began. The calculation leaves out thermal and zero-point expansion.", "The magnetic order is undecided, since the lowest states are too close to rank with confidence.", "The gap depends on the order: in r²SCAN+rVV10 and on the same k-points, another state, with opposed spins and no net moment, has a gap that is 0.08 eV wider."]}, "run_times": {"this_property": ["HSE06 single point with band energies (67 atoms, 18 k-points, bands at 6 k-points, spin-polarised): 66 s on 32 vCPUs (AMD EPYC)."]}}